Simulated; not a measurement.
{"formula": "BP", "space_group": "F-43m", "property": "sound speeds, the Debye temperature, and rough estimates of the thermal conductivity", "method": {"name": "Christoffel's equation for sound, starting from the crystal as relaxed in AM05", "program": "VASP 6.6.1", "run_in": "AM05", "by_quantity": ["Debye temperature, longitudinal speed of sound, transverse speed of sound: AM05, from the elastic constants"], "in_general": "The elastic constants, from strained cells in the ground state's own method, give the speeds and the Debye temperature. Cahill's model gives the conductivity of a glass, and Slack's formula a rough one for the crystal, with no scattering calculated and the anharmonicity guessed from Poisson's ratio. In our test on 51 measured crystals, with r²SCAN's elastic constants, Slack's was typically off by a factor of 2.6, either way. The ground state's own program gives the stresses. Our own scripts fit the elastic constants to them, and apply the published formulas."}, "structure": {"cell": {"a": 4.519}, "sites": [["B", "4a", 0, 0, 0], ["P", "4c", 0.25, 0.25, 0.25]], "relaxed_in": "AM05", "starting_structure": "a measured one from the Crystallography Open Database"}, "values": {"longitudinal_sound_speed_of_a_polycrystal_in_km/s": 11.34, "shear_sound_speed_of_a_polycrystal_in_km/s": 7.39, "Debye_mean_of_the_sound_speeds_in_km/s": 8.08, "highest_sound_speed_in_any_direction_in_km/s": 11.81, "lowest_sound_speed_in_any_direction_in_km/s": 6.66, "acoustic_impedance_of_a_polycrystal_in_MRayl": 34.1, "Debye_temperature_from_the_elastic_constants_in_K": 1064, "least_lattice_thermal_conductivity_at_300_K_by_Cahill's_model_in_W/(m_K)": 1.65, "lattice_thermal_conductivity_at_300_K_by_Slack's_formula_in_W/(m_K)": 360.7}, "notes_on_the_results": {"notes": ["Sound, from the elastic constants by VASP's AM05: in a polycrystal 11.34 km/s lengthwise and 7.39 in shear, from a bulk modulus of 168 GPa, a shear modulus of 164 GPa and a density of 3.01 g/cm³. Its acoustic impedance is 34.1 MRayl.", "The three waves' speeds in km/s are 10.72, 7.92 and 7.92 along a. Over all directions they range from 6.66 to 11.81.", "Debye temperature: 1064 K, from a mean speed of 8.08 km/s, which is over the single crystal's directions and weights the slowest waves most.", "Cahill's model gives 1.65 W/(m K) at 300 K for the conductivity that its lattice would have as a glass, which is roughly the least that it could have.", "Slack's formula gives 360 W/(m K) at 300 K, for 2 atoms in the primitive cell and a Grüneisen parameter of 1.06, which is only guessed from Poisson's ratio, 0.13. No scattering of phonons was calculated."]}, "run_times": {"this_calculation": ["The learned potential PET-OMat, finite-difference Hessian to precondition DFT's relaxation, 2 runs (2 atoms): 7 to 9 s each on 4 vCPUs (AMD EPYC).", "VASP, AM05 relaxation in a fixed cell for the elastic constants, 2 runs (2 atoms, 9×9×9 k-mesh, 2 steps): 14 to 16 s each on 16 vCPUs.", "Together these used 9.1 vCPU-minutes."]}}